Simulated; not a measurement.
{"formula": "WRh6Pt", "space_group": "C2/m", "property": "optical response and colour of a metal", "method": {"name": "r²SCAN", "program": "dft", "known_error": "In our tests on 21 metals, its reflectance near 633 nm missed the measured one by 4 percentage points in the median, but by 19 to 28 in copper, TiN and AuAl₂, and in an earlier test by 38 in VN."}, "notes": ["The spectrum is that of independent particles, without local fields or spin–orbit coupling. The free electrons' damping isn't calculated, but taken as 0.1 eV. The transitions between bands are smeared by 0.1 eV, and their lifetimes, which would smooth peaks and dips, are left out.", "A reflectance is a flat surface's at normal incidence, and the colour is that of its mirror reflection in daylight. They and ε are means over polarisations. The film is free-standing and has that mean ε, and the sunlight is AM1.5G. The sphere is far smaller than the wavelength, and a value for a range is a mean over photon energy.", "The lowest plasmon is taken as the first energy at which ε₁ rises through zero with an ε₂ under 2, or under 5 if that zero is sharp. The strongest peak of energy loss can lie far higher. Over 8 eV ε₁ often grazes zero, so the plasmon can be many eV wide, and another zero could have counted. Its energy hasn't been tested against measurement."], "structure": {"cell": {"a": 8.584, "b": 3.835, "c": 7.677, "beta": 116.58}, "sites": [["W", "2a", 0, 0, 0], ["Rh", "4i", 0.247, 0, 0.3694], ["Rh", "4i", 0.2519, 0, 0.8783], ["Rh", "4i", 0.4988, 0, 0.7582], ["Pt", "2c", 0, 0, 0.5]], "relaxed_in": "r²SCAN", "starting_structure": "a calculated one from the Alexandria database"}, "values": {"unscreened_plasma_energy_of_free_electrons_eV": 4.96, "least_unscreened_plasma_energy_over_polarisations_eV": 4.72, "polarisation_of_plasmon_and_onset": "in the direction in which the crystal conducts best", "lowest_plasmon_eV": 9.41, "interband_onset_eV": null, "reflectance_percent": {"450 nm": 70, "550 nm": 73, "633 nm": 75, "650 nm": 75}, "permittivity_at_633_nm": {"ε1": -23, "ε2": 38}, "interband_ε2": {"0.5 eV": 207, "0.75 eV": 119, "1 eV": 90, "1.25 eV": 69, "1.5 eV": 53, "2 eV": 36, "3 eV": 23, "5 eV": 6.0}, "plasmonic_quality_−ε1/ε2_at_633_nm": 0.6, "colour_CIELAB": {"L*": 88, "a*": 1, "b*": 2, "C*": 2}, "sunlight_absorbed_by_an_opaque_piece_percent": 23, "daylight_through_a_10_nm_film_percent": 10, "width_of_hyperbolic_range_eV": 0.0, "absorption_of_a_small_sphere_in_water_um2_per_um3": {"400 to 700 nm": 7.6, "700 to 1350 nm": 1.9}, "mean_interband_ε2_from_800_to_2500_nm": 98}, "ground_state": {"method": "r²SCAN", "program": "dft", "energy_above_hull_meV_per_atom": 42, "magnetic_order": "none"}, "notes_on_the_results": {"notes": ["The free electrons' plasma energy is 4.96 eV (5.3 at 20° from a, 4.9 at 46° from c and 4.7 along b). The plasmon is given for light polarised in the direction in which the crystal conducts best. With the transitions between bands, the lowest plasmon lies at 9.41 eV, where that polarisation's ε₁ rises through zero and ε₂, with the free electrons' part, is 1.7.", "For light polarised in the direction in which the crystal conducts best, the ε₂ of the transitions between bands is already over 1 at 0.3 eV, the lowest energy that is looked at, so no onset is given. A clear window, in which it stays under 1 just above the plasmon, is looked for only where the plasmon lies under 5 eV.", "At 633 nm, depending on the polarisation, the reflectance runs from 74 to 77%, a contrast of 3 points.", "The absorption of a small sphere of it in water has no strong, clear peak between 0.5 and 5 eV, but rises to 64 μm² per μm³ by 5 eV. The sphere's plasmon needs ε₁ near −3.5 and a small ε₂."]}, "run_times": {"this_property": ["r²SCAN single point with independent-particle optics (8 atoms, 540 k-points, 145 bands, k·p interpolation between the k-points): 2.5 min on 4 vCPUs (AMD EPYC)."]}}